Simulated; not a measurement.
{"material": "amorphous SiO₂/largely crystalline HfO₂ with an oxide layer of 75% Y and 25% Eu", "family": "dipole layers between amorphous silica and largely crystalline hafnia", "design": {"dopant": "Y", "codopant": "Eu", "share": 25}, "added_cations_1e14_per_cm2": {"Eu": 1.81, "Y": 5.44}, "method": "Learned potentials made this structure. NEP89 quenched the two films, and PET-MAD relaxed them, and then, with every mass set to 25 u, melted the middle of the stack at 5000 K, held it at 3200 K for 4.5 ps, cooled it to 1400 K in 9 ps and then to 100 K, and relaxed it. r²SCAN in VASP at 420 eV (PAW, Γ point, dipole correction) then relaxed it for up to 12 steps, towards 0.12 eV/Å. Atoms tagged 0 stayed where the potentials put them, and those tagged 2 moved as one body. A threshold shift is the vacuum step of a blank, which is the same stack with a layer of HfO₂, less this stack's. The learned potential is poor for open 4f shells, so it melted Y in place of Eu, and only the DFT relaxation tells the two apart. There Eu is trivalent, with its 4f electrons held in the core, so their levels are left out of the gap. Our DFT code has no PAW file of Eu, Gd or Yb with 4f in the core, so VASP calculated these cells. The undoped ones are our DFT code's.", "check_against_measurements": "This method missed its check: for six elements, differences between mean shifts were 0.32 V off, where 0.25 was allowed and predicting no change gives 0.44. That supports a large change's direction, and not its size. The other quantities are unchecked. No measured shift was compared for Eu. Measured with Y alone, in other stacks: −0.14 V for 0.1 nm of its oxide, and −0.22 V for 0.7 nm (Zheng et al., IEEE Transactions on Electron Devices, 2022).", "limits": "There is no silicon channel, gate metal or fixed charge, and the layer was put at the interface by hand. The potentials have no explicit long-range electrostatics. PET-MAD's energies favour large dipoles more than r²SCAN's do, so it probably exaggerates differences between layers. The slab's free faces can set its gap. The melt's height is fixed by an assumed volume for each oxide, which the added thickness mostly repeats.", "note": "This is one small glass. Its step scatters from glass to glass by 0.6 to 1.2 V, depending on the layer, so only the mean of many is a prediction. A state's shares are of its weight inside VASP's PAW spheres, and another division would give other shares.", "zero_of_the_shifts": "The blank only adds HfO₂ to HfO₂, which should shift nothing, yet its vacuum step lies 0.26 ± 0.05 V from that of the stack with no layer, for an unknown cause. So the zero of these shifts is unsure by about that much, and those from the blank were mostly more negative than the measured ones.", "threshold_shift_of_all_cells_V": {"mean": -0.601, "standard_error": 0.073, "cells": 128, "mean_from_the_stack_with_no_layer": -0.336}, "r2SCAN": {"vacuum_step_hafnia_less_silica_eV": 0.403, "slab_gap_eV": 3.686, "highest_filled_state_shares": {"O": 0.9, "Si": 0.0, "Hf": 0.1, "Eu": 0.0, "Y": 0.0}, "lowest_empty_state_shares": {"O": 0.45, "Si": 0.25, "Hf": 0.04, "Eu": 0.01, "Y": 0.25}, "threshold_shift_V": -0.857, "largest_force_left_eV_per_angstrom": 0.078, "dopants": {"Eu": {"effective_coordination_number": 5.69, "oxygen_bond_angstrom": 2.326, "share_of_its_oxygens_on_Si": 0.17, "share_of_its_oxygens_on_Hf": 0.83}, "Y": {"effective_coordination_number": 5.51, "oxygen_bond_angstrom": 2.285, "share_of_its_oxygens_on_Si": 0.5, "share_of_its_oxygens_on_Hf": 0.65}}, "Si_O_Si_bridges": 40, "oxygens_on_one_Si": 16, "O_O_bonds": 0}, "structure_from_the_learned_potentials": {"cell_angstrom": [10.5, 10.5, 30.0], "elements": "O O Si Si Si O O O Si O O Si O O Si O Si O Si Si O O O O O Si O Si O O O O Si O Si Si O O Si O O O O Si O O O O O O Si O O Si O O O O O O Si O Si O Si Si O O O Si Si O O O O O O O Hf O O Hf O Hf O Hf Hf O Hf O Hf Hf O O Hf O O O Hf O O O O O O Hf O O Hf O O Hf O O Hf O Hf O Hf O Hf Hf Hf O Hf O Hf O O O Hf O O O O O O O O O Hf O O Hf Eu O O O O O Y O O O Y Y O Y O O Y Y O Eu", "tags": "11100011100110011011101000011110000000100010011110101111001111101011100022111121112122111221121122212221122111211111211112212211121212112211111211111111111111111111", "positions_angstrom": [[5.77, 10.217, 13.14], [9.562, 0.498, 11.086], [2.945, 6.716, 10.97], [5.177, 0.056, 7.176], [10.236, 8.836, 7.562], [8.065, 0.122, 8.875], [9.263, 4.868, 17.124], [2.608, 0.103, 10.936], [6.04, 0.979, 14.123], [1.141, 4.42, 7.955], [4.697, 5.555, 5.995], [2.9, 4.229, 12.905], [4.59, 1.565, 14.61], [2.021, 5.082, 5.59], [1.091, 3.98, 6.389], [2.909, 8.173, 11.574], [2.296, 9.557, 12.156], [6.965, 6.523, 7.138], [9.074, 9.962, 9.975], [4.641, 5.023, 9.615], [1.622, 6.394, 10.021], [5.476, 10.496, 8.739], [7.968, 6.716, 9.582], [4.266, 1.364, 6.777], [8.49, 2.088, 7.146], [3.159, 6.142, 6.121], [2.283, 10.496, 5.805], [4.815, 2.707, 11.131], [3.561, 4.529, 14.375], [1.276, 2.351, 10.577], [4.275, 6.532, 10.033], [9.384, 10.019, 6.766], [2.674, 8.983, 6.319], [4.204, 9.258, 6.896], [2.622, 1.268, 6.789], [8.585, 3.684, 6.802], [8.774, 4.814, 7.983], [2.877, 6.382, 7.708], [2.419, 1.386, 9.931], [6.706, 0.15, 6.569], [2.934, 7.616, 5.437], [1.292, 8.655, 7.15], [0.712, 9.406, 12.386], [8.154, 0.487, 7.297], [1.854, 2.555, 6.21], [5.948, 8.023, 11.077], [3.16, 4.398, 9.406], [6.174, 1.906, 11.372], [3.836, 3.02, 12.376], [9.471, 7.399, 7.369], [3.068, 5.605, 15.572], [7.084, 4.106, 6.211], [6.834, 5.04, 14.123], [0.453, 2.755, 11.976], [5.431, 4.228, 10.817], [6.403, 7.758, 14.312], [10.009, 3.853, 5.956], [5.543, 4.683, 8.359], [3.095, 9.77, 13.543], [7.788, 6.509, 12.246], [7.424, 7.471, 10.938], [4.025, 4.994, 16.756], [10.116, 0.101, 12.614], [2.164, 1.002, 8.349], [7.438, 6.536, 13.924], [2.068, 5.464, 8.771], [1.359, 3.855, 12.779], [3.934, 2.009, 9.99], [6.789, 2.418, 13.896], [8.352, 6.4, 8.001], [6.032, 5.204, 6.885], [10.206, 9.215, 9.142], [9.403, 3.347, 22.918], [1.897, 10.208, 22.3], [10.149, 1.807, 21.021], [2.12, 3.641, 18.627], [4.675, 3.706, 19.54], [9.012, 10.152, 13.635], [3.339, 8.608, 22.748], [9.559, 0.107, 19.005], [7.594, 3.803, 20.246], [8.53, 1.9, 19.353], [9.981, 8.691, 24.563], [5.822, 3.498, 21.478], [1.927, 1.613, 24.224], [3.108, 1.571, 22.562], [4.555, 8.672, 14.446], [5.073, 5.633, 21.622], [6.018, 0.243, 17.403], [4.156, 3.39, 22.714], [8.714, 1.428, 22.714], [0.39, 10.394, 20.648], [1.401, 9.393, 19.205], [6.838, 4.764, 23.459], [6.036, 0.035, 21.655], [2.24, 1.748, 20.616], [9.794, 7.041, 22.677], [7.24, 7.754, 24.49], [5.965, 6.628, 23.538], [9.777, 8.773, 16.846], [9.908, 10.183, 22.423], [1.532, 3.563, 22.425], [2.008, 8.659, 24.378], [6.785, 2.204, 22.627], [4.554, 1.966, 17.081], [0.654, 6.934, 24.138], [1.751, 6.823, 22.44], [7.403, 6.674, 19.334], [5.768, 7.281, 20.507], [2.401, 5.137, 20.658], [1.92, 5.038, 24.448], [8.456, 8.491, 19.044], [10.006, 3.293, 18.943], [7.114, 1.746, 18.034], [3.702, 1.92, 19.082], [2.065, 6.702, 18.356], [8.747, 5.251, 22.679], [3.336, 8.194, 20.768], [0.98, 3.493, 20.399], [4.54, 10.488, 18.805], [3.479, 5.26, 18.838], [3.051, 5.184, 22.739], [0.539, 3.396, 24.119], [4.857, 1.602, 20.923], [8.41, 8.551, 23.084], [9.923, 1.431, 24.406], [0.469, 10.345, 17.406], [10.04, 5.138, 20.785], [7.26, 9.195, 17.513], [7.407, 10.344, 23.082], [3.055, 0.905, 15.944], [9.944, 5.222, 24.459], [2.025, 2.375, 15.372], [5.424, 8.399, 22.301], [7.444, 6.895, 22.022], [7.722, 0.896, 20.798], [3.969, 6.774, 23.8], [4.335, 0.032, 22.986], [6.793, 0.399, 15.458], [9.772, 8.64, 20.603], [8.792, 5.138, 19.077], [4.704, 6.909, 18.853], [9.816, 6.898, 18.692], [0.715, 10.281, 24.012], [10.326, 6.628, 16.52], [8.183, 8.951, 10.88], [0.44, 1.453, 12.958], [3.531, 7.074, 15.072], [2.025, 9.636, 16.356], [1.496, 5.376, 15.818], [5.319, 3.472, 15.482], [6.784, 9.073, 20.261], [9.474, 3.352, 11.8], [10.063, 1.36, 16.631], [0.671, 3.176, 16.846], [7.473, 3.722, 12.317], [8.747, 6.958, 14.802], [5.943, 10.162, 10.74], [3.09, 5.648, 12.159], [2.112, 1.221, 17.832], [8.206, 9.171, 15.34], [0.973, 7.082, 20.309], [4.612, 9.58, 16.157], [3.279, 8.642, 18.333]]}, "structure_after_r2SCAN": {"cell_angstrom": [10.5, 10.5, 30.0], "elements": "O O Si Si Si O O O Si O O Si O O Si O Si O Si Si O O O O O Si O Si O O O O Si O Si Si O O Si O O O O Si O O O O O O Si O O Si O O O O O O Si O Si O Si Si O O O Si Si O O O O O O O Hf O O Hf O Hf O Hf Hf O Hf O Hf Hf O O Hf O O O Hf O O O O O O Hf O O Hf O O Hf O O Hf O Hf O Hf O Hf Hf Hf O Hf O Hf O O O Hf O O O O O O O O O Hf O O Hf Eu O O O O O Y O O O Y Y O Y O O Y Y O Eu", "tags": "11100011100110011011101000011110000000100010011110101111001111101011100022111121112122111221121122212221122111211111211112212211121212112211111211111111111111111111", "positions_angstrom": [[5.889, 10.279, 13.044], [9.614, 0.562, 11.027], [2.966, 6.769, 10.93], [5.177, 0.056, 7.176], [10.236, 8.836, 7.562], [8.065, 0.122, 8.875], [9.538, 5.055, 16.895], [2.67, 0.178, 10.893], [6.173, 1.081, 13.977], [1.141, 4.42, 7.955], [4.697, 5.555, 5.995], [2.981, 4.271, 12.847], [4.736, 1.704, 14.432], [2.021, 5.082, 5.59], [1.091, 3.98, 6.389], [2.89, 8.23, 11.507], [2.366, 9.637, 12.108], [6.965, 6.523, 7.138], [9.099, 9.99, 9.976], [4.654, 5.071, 9.613], [1.627, 6.413, 10.005], [5.476, 10.496, 8.739], [7.981, 6.74, 9.562], [4.266, 1.364, 6.777], [8.49, 2.088, 7.146], [3.159, 6.142, 6.121], [2.283, 10.496, 5.805], [4.859, 2.738, 11.058], [3.798, 4.592, 14.232], [1.337, 2.435, 10.511], [4.29, 6.595, 9.97], [9.384, 10.019, 6.766], [2.674, 8.983, 6.319], [4.204, 9.258, 6.896], [2.622, 1.268, 6.789], [8.585, 3.684, 6.802], [8.774, 4.814, 7.983], [2.877, 6.382, 7.708], [2.476, 1.453, 9.897], [6.706, 0.15, 6.569], [2.934, 7.616, 5.437], [1.292, 8.655, 7.15], [0.789, 9.547, 12.394], [8.154, 0.487, 7.297], [1.854, 2.555, 6.21], [5.989, 8.053, 11.051], [3.175, 4.432, 9.413], [6.218, 1.94, 11.296], [3.813, 3.024, 12.246], [9.471, 7.399, 7.369], [3.294, 5.683, 15.404], [7.084, 4.106, 6.211], [6.984, 5.109, 14.115], [0.512, 2.894, 11.885], [5.466, 4.28, 10.798], [6.505, 7.83, 14.237], [10.009, 3.853, 5.956], [5.543, 4.683, 8.359], [3.246, 9.868, 13.435], [7.854, 6.531, 12.2], [7.466, 7.501, 10.922], [4.251, 5.113, 16.599], [10.173, 0.233, 12.569], [2.164, 1.002, 8.349], [7.559, 6.611, 13.886], [2.068, 5.464, 8.771], [1.414, 3.992, 12.687], [3.994, 2.064, 9.883], [6.977, 2.489, 13.762], [8.352, 6.4, 8.001], [6.032, 5.204, 6.885], [10.206, 9.215, 9.142], [9.511, 3.51, 22.638], [2.005, 10.371, 22.02], [10.261, 1.978, 20.762], [2.284, 3.772, 18.396], [4.814, 3.871, 19.296], [9.044, 10.29, 13.559], [3.448, 8.771, 22.468], [9.667, 0.301, 18.787], [7.738, 4.005, 20.004], [8.654, 2.085, 19.096], [10.09, 8.855, 24.283], [5.952, 3.665, 21.263], [2.036, 1.776, 23.945], [3.217, 1.735, 22.282], [4.698, 8.789, 14.355], [5.205, 5.816, 21.361], [6.136, 0.415, 17.259], [4.265, 3.553, 22.434], [8.822, 1.592, 22.434], [0.524, 10.583, 20.407], [1.482, 9.584, 18.918], [6.946, 4.927, 23.179], [6.148, 0.204, 21.392], [2.342, 1.901, 20.351], [9.902, 7.205, 22.397], [7.348, 7.918, 24.21], [6.073, 6.791, 23.258], [9.832, 8.953, 16.78], [10.016, 10.346, 22.143], [1.64, 3.727, 22.145], [2.117, 8.823, 24.098], [6.91, 2.368, 22.382], [4.67, 2.076, 16.895], [0.762, 7.097, 23.858], [1.859, 6.987, 22.16], [7.589, 6.84, 19.058], [6.021, 7.423, 20.257], [2.523, 5.303, 20.393], [2.028, 5.202, 24.168], [8.668, 8.664, 18.785], [10.146, 3.452, 18.698], [7.248, 1.957, 17.754], [3.83, 2.099, 18.869], [2.198, 6.824, 18.046], [8.855, 5.415, 22.399], [3.302, 8.396, 20.514], [1.099, 3.651, 20.147], [4.724, 10.68, 18.695], [3.626, 5.416, 18.642], [3.159, 5.348, 22.459], [0.648, 3.559, 23.839], [4.96, 1.799, 20.705], [8.518, 8.714, 22.805], [10.032, 1.594, 24.126], [0.58, 10.543, 17.184], [10.182, 5.286, 20.536], [7.33, 9.348, 17.351], [7.515, 10.508, 22.802], [3.15, 1.045, 15.707], [10.052, 5.385, 24.179], [2.155, 2.514, 15.112], [5.532, 8.563, 22.021], [7.568, 7.05, 21.755], [7.796, 1.108, 20.516], [4.077, 6.938, 23.52], [4.443, 0.195, 22.706], [6.876, 0.49, 15.321], [9.931, 8.812, 20.35], [8.977, 5.306, 18.834], [4.831, 7.059, 18.687], [9.993, 7.049, 18.496], [0.824, 10.444, 23.732], [10.664, 6.843, 16.354], [8.239, 8.969, 10.885], [0.46, 1.607, 12.88], [3.697, 7.181, 14.929], [2.019, 9.814, 16.006], [1.728, 5.42, 15.59], [5.55, 3.558, 15.422], [6.982, 9.226, 20.047], [9.547, 3.498, 11.634], [10.16, 1.556, 16.433], [0.8, 3.354, 16.604], [7.563, 3.839, 12.23], [8.884, 7.093, 14.685], [6.006, 10.194, 10.721], [3.18, 5.702, 12.104], [2.265, 1.333, 17.586], [8.276, 9.261, 15.252], [1.129, 7.271, 20.074], [4.683, 9.727, 16.046], [3.424, 8.823, 18.113]]}, "run_times": ["melt and quench of 2 cells with the learned potential PET-MAD, 64 runs (164 atoms): 2,312 to 5,777 s each on 4 vCPUs (AMD EPYC, Intel Xeon).", "r²SCAN relaxation in VASP, 128 runs (164 atoms): 1,114 to 4,416 s each on 16 vCPUs (AMD EPYC, Intel Xeon).", "HSE06 single point in VASP, 4 runs (164 atoms): 1,417 to 2,151 s each on 16 vCPUs (AMD EPYC)."]}